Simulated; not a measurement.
{"formula": "CaNiPd", "space_group": "Imma", "property": "orbital make-up of the electronic states", "method": {"name": "r²SCAN, with Löwdin's projections of the states", "program": "our DFT code", "known_error": "In our tests on 61 crystals, our DFT code and VASP agreed within 0.05 eV on a centre and 1 point on a share nine times in ten, but another choice of orbitals often changes a share by 10 to 60% of itself, and typically moves a centre by 0.1 eV, or by 0.3 for an early metal's d and 0.7 for a metal's p."}, "notes": ["Our DFT code projects the states on free atoms' orbitals, made orthogonal by Löwdin's method, and our own script averages over energy, so counts and shares are approximate.", "A shell's centre is the mean energy of the middle 80% of its filled states, over all its element's atoms, and its marks are the means around their 10% and 90% points. Its count includes its share of the bonds, so a formally empty shell has one too.", "Energies are from the Fermi level, and states are counted down to −12 eV. A shell may have gaps between its marks, so its centre is a mean and needn't be a level. Weight in a distant band can pull a mark far out, and the centre too.", "Densities of states are of both spins, and are converged to about 5%, except beside narrow peaks and in dips. Those at the Fermi level are averaged over about 0.1 eV, so beside a steep edge they take in its tail.", "The rest of the states lies in shells that aren't named, such as most elements' outer s, or in no orbital, as between the atoms. Most metals' empty p shells aren't projected on, so their neighbours' counts and shares take in part of that weight.", "The empty d shell of Ca is projected on for the shares, and not for the counts.", "The d shell of Ca is wide enough to take in part of the neighbours' states, so its weight at the Fermi level can be too high."], "caution": "The crystal's structure or ground state is in some doubt; see the notes after the results.", "structure": {"cell": {"a": 5.057, "b": 5.456, "c": 7.344}, "sites": [["Ca", "4e", 0, 0.25, 0.6197], ["Ni", "4c", 0.25, 0.25, 0.25], ["Pd", "4a", 0, 0, 0]], "relaxed_in": "r²SCAN", "starting_structure": "a calculated one from the Alexandria database"}, "values": {"filled_shells": {"Ni 3d": {"electrons_per_atom": 9.0, "centre_eV": -1.4, "lower_mark_eV": -3.0, "upper_mark_eV": -0.6}, "Pd 4d": {"electrons_per_atom": 9.5, "centre_eV": -3.28, "lower_mark_eV": -4.4, "upper_mark_eV": -1.5}}, "states_at_the_fermi_level_per_eV_per_atom": 0.65, "mean_states_per_eV_per_atom_in_ranges_from_the_fermi_level": {"−1.5 to 0 eV": 1.52, "−0.3 to 0 eV": 0.65, "0 to 0.3 eV": 0.65, "0 to 1.5 eV": 0.47}, "shares_at_the_fermi_level_percent": {"Ni 3d": 51, "Pd 4d": 17, "Ca 3d": 10, "the rest": 23}, "states_at_the_fermi_level_per_eV_per_atom_of_its_element": {"Ca 3d": 0.19, "Ni 3d": 0.99, "Pd 4d": 0.33}}, "ground_state": {"method": "r²SCAN", "program": "our DFT code", "energy_above_hull_meV_per_atom": 21, "magnetic_order": "ferromagnetic", "kind_of_order_is_decided_in_this_method": false}, "notes_on_the_results": {"notes": ["Within 1.5 eV of the Fermi level the density of states, per eV and atom and averaged over about 0.1 eV, is highest (2.32) at −1.10 eV. It stays above half of that from −2.28 to −0.63 eV, which reaches beyond those 1.5 eV. Within 1.5 eV of the Fermi level it is lowest (0.28) at +0.60 eV.", "The remaining notes are on the crystal's structure and ground state.", "The magnetic order is undecided, since the lowest states are too close to rank with confidence. DFT often gives a metal weak moments that the real one lacks, so this one's may not be real."]}, "run_times": {"this_property": ["Our DFT code, r²SCAN single point with density of states, 2 runs (6 atoms, 9×9×9 k-mesh, 16×16×16 k-mesh for the density of states, spin-polarised): 49 to 51 s each on 16 vCPUs (AMD EPYC).", "Of these, the runs added for the analysis of the shells (methods run: r²SCAN) used 13 vCPU-minutes.", "Of these, the runs added for the analysis of the Fermi level (methods run: r²SCAN) used 14 vCPU-minutes.", "A calculation may also rest on runs that weren't added for it."]}}